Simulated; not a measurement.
{"formula": "Sc2Rh5P2", "space_group": "P4/mmm", "property": "orbital make-up of the electronic states", "method": {"name": "r²SCAN, with Löwdin's projections of the states", "program": "our DFT code", "known_error": "In our tests on 61 crystals, our DFT code and VASP agreed within 0.05 eV on a centre and 1 point on a share nine times in ten, but another choice of orbitals often changes a share by 10 to 60% of itself, and typically moves a centre by 0.1 eV, or by 0.3 for an early metal's d and 0.7 for a metal's p."}, "notes": ["Our DFT code projects the states on free atoms' orbitals, made orthogonal by Löwdin's method, and our own script averages over energy, so counts and shares are approximate.", "A shell's centre is the mean energy of the middle 80% of its filled states, over all its element's atoms, and its marks are the means around their 10% and 90% points. Its count includes its share of the bonds, so a formally empty shell has one too.", "Energies are from the Fermi level, and states are counted down to −12 eV, or −17 for Sc 3d and P 3p. A shell may have gaps between its marks, so its centre is a mean and needn't be a level. Weight in a distant band can pull a mark far out, and the centre too.", "Densities of states are of both spins, and are converged to about 5%, except beside narrow peaks and in dips. Those at the Fermi level are averaged over about 0.1 eV, so beside a steep edge they take in its tail.", "The rest of the states lies in shells that aren't named, such as most elements' outer s, or in no orbital, as between the atoms. Most metals' empty p shells aren't projected on, so their neighbours' counts and shares take in part of that weight.", "The d shell of Sc is wide enough to take in part of the neighbours' states, so its weight in the filled states and at the Fermi level can be too high."], "values": {"filled_shells": {"Sc 3d": {"electrons_per_atom": 1.7, "centre_eV": -2.5, "lower_mark_eV": -5.4, "upper_mark_eV": -0.5}, "Rh 4d": {"electrons_per_atom": 8.3, "centre_eV": -2.78, "lower_mark_eV": -5.2, "upper_mark_eV": -0.9}, "P 3p": {"electrons_per_atom": 3.5, "centre_eV": -5.45, "lower_mark_eV": -7.9, "upper_mark_eV": -1.5}}, "states_at_the_fermi_level_per_eV_per_atom": 0.39, "mean_states_per_eV_per_atom_in_ranges_from_the_fermi_level": {"−1.5 to 0 eV": 0.88, "−0.3 to 0 eV": 0.56, "0 to 0.3 eV": 0.38, "0 to 1.5 eV": 0.4}, "shares_at_the_fermi_level_percent": {"Rh 4d": 65, "Sc 3d": 12, "P 3p": 7, "the rest": 16}, "states_at_the_fermi_level_per_eV_per_atom_of_its_element": {"Sc 3d": 0.21, "Rh 4d": 0.46, "P 3p": 0.13}}, "structure": {"cell": {"a": 3.992, "c": 8.4}, "sites": [["Sc", "1a", 0, 0, 0], ["Sc", "1b", 0, 0, 0.5], ["Rh", "1c", 0.5, 0.5, 0], ["Rh", "4i", 0, 0.5, 0.2399], ["P", "2h", 0.5, 0.5, 0.3654]], "relaxed_in": "r²SCAN", "starting_structure": "a calculated one from the Alexandria database"}, "ground_state": {"method": "r²SCAN", "program": "our DFT code", "energy_above_hull_meV_per_atom": 17, "magnetic_order": "none"}, "notes_on_the_results": {"notes": ["Within 1.5 eV of the Fermi level the density of states, per eV and atom and averaged over about 0.1 eV, is highest (1.35) at −1.00 eV. Within 1.5 eV of the Fermi level it is lowest (0.25) at +1.00 eV."]}, "run_times": {"this_property": ["Our DFT code, r²SCAN single point with density of states (9 atoms, 405 k-points, 2,312-point k-mesh for the density of states): 15 s on 16 vCPUs (AMD EPYC)."]}}